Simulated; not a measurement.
{"series": "AlN with n In on cation sites, in a cell of 48 formula units, as a film at +2% strain", "what_changes": "the number n", "about": "These values are gathered from the members' own records, and the series may have further members that aren't given here. A pair of members is compared in the methods that have both. The methods disagree on it if two put it in opposite orders, each by more than any stated margin, and it's otherwise too close to tell if one is within that margin. Signs are counted likewise. A percentage is null where the mean size is within the margin. Agreement between methods doesn't show that they're right.", "quantities": [{"quantity": "the wurtzite phase's gap, in eV", "methods_and_checks": ["DFT, from structures that the learned potential PET-MAD proposed. Each semilocal functional has its own relaxations, and any other method is a single point on those of r²SCAN+rVV10. A film is a bulk cell, strained from its own composition's stress-free wurtzite phase. The gap counts a defect's level. The nearest checks against measurements follow. The HSE06 gap, against AlScN, AlBN, AlYN and ZnMgO films: 12% off on 13 values (mark 10%); the changes are 39% off; 7 of 8 go the right way. This missed our marks."], "members": [{"member": "n = 0 (Al48N48)", "r²SCAN+rVV10": 4.47, "r²SCAN": 4.48, "PBEsol": 3.7, "LDA": 4.0, "HSE06": 5.2, "G₀W₀@r²SCAN": 5.96}, {"member": "n = 4 (Al44In4N48)", "r²SCAN+rVV10": 3.68, "r²SCAN": 3.69, "PBEsol": 3.04, "LDA": 3.28, "HSE06": 4.45}, {"member": "n = 8 (Al40In8N48)", "r²SCAN+rVV10": 3.14, "r²SCAN": 3.15, "PBEsol": 2.57, "LDA": 2.78, "HSE06": 3.91}, {"member": "n = 16 (Al32In16N48)", "r²SCAN+rVV10": 2.28, "r²SCAN": 2.29, "PBEsol": 1.8, "LDA": 1.98, "HSE06": 3.04}], "agreement": {"margin": 0.03, "all methods": {"on_each_member's_sign": {"agree": 4, "disagree": 0}, "on_each_pair's_order": {"agree": 6, "disagree": 0}}, "r²SCAN against r²SCAN+rVV10": {"on_each_member's_sign": {"agree": 4, "disagree": 0}, "on_each_pair's_order": {"agree": 6, "disagree": 0}, "mean_difference": 0.01, "mean_absolute_difference_as_percent_of_the_mean_size": 0.3, "mean_absolute_difference_in_changes_between_members_as_percent_of_their_mean_size": 0.0}, "PBEsol against r²SCAN+rVV10": {"on_each_member's_sign": {"agree": 4, "disagree": 0}, "on_each_pair's_order": {"agree": 6, "disagree": 0}, "mean_difference": -0.615, "mean_absolute_difference_as_percent_of_the_mean_size": 18.1, "mean_absolute_difference_in_changes_between_members_as_percent_of_their_mean_size": 13.2}, "LDA against r²SCAN+rVV10": {"on_each_member's_sign": {"agree": 4, "disagree": 0}, "on_each_pair's_order": {"agree": 6, "disagree": 0}, "mean_difference": -0.383, "mean_absolute_difference_as_percent_of_the_mean_size": 11.3, "mean_absolute_difference_in_changes_between_members_as_percent_of_their_mean_size": 7.7}, "HSE06 against r²SCAN+rVV10": {"on_each_member's_sign": {"agree": 4, "disagree": 0}, "on_each_pair's_order": {"agree": 6, "disagree": 0}, "mean_difference": 0.758, "mean_absolute_difference_as_percent_of_the_mean_size": 22.3, "mean_absolute_difference_in_changes_between_members_as_percent_of_their_mean_size": 1.8}}}, {"quantity": "the barrier to uniform reversal by the layered hexagonal structure, in meV per formula unit", "methods_and_checks": ["DFT, from structures that the learned potential PET-MAD proposed. Each semilocal functional has its own relaxations, and any other method is a single point on those of r²SCAN+rVV10. A film is a bulk cell, strained from its own composition's stress-free wurtzite phase. A barrier is its top over the starting state, so it leaves out the larger climb from any lower structure on the way. Barriers have no measured values. The nearest checks against measurements follow, for r²SCAN+rVV10. The steepest slope of a uniform reversal's energy against its polarisation, in stress-free cells, against alloy films' coercive fields: 4.0 times as large on 9 values (mark 50%). This missed our marks. In clamped AlScN it's 6 times. Films switch by nuclei and moving walls. That slope's relative changes, against those of coercive fields: the changes are 39% off; 12 of 14 go the right way. This met our marks."], "members": [{"member": "n = 0 (Al48N48)", "r²SCAN+rVV10": 282.4, "r²SCAN": 290.3, "PBEsol": 250.1, "LDA": 252.0, "HSE06": 280.7, "RPA@r²SCAN": 287.3}, {"member": "n = 4 (Al44In4N48)", "r²SCAN+rVV10": 326.2, "r²SCAN": 332.9, "PBEsol": 294.2, "LDA": 300.0, "HSE06": 324.1}, {"member": "n = 8 (Al40In8N48)", "r²SCAN+rVV10": 367.4, "r²SCAN": 372.6, "PBEsol": 336.0, "LDA": 344.8, "HSE06": 365.2}, {"member": "n = 16 (Al32In16N48)", "r²SCAN+rVV10": 394.0, "r²SCAN": 397.3, "PBEsol": 367.4, "LDA": 379.6, "HSE06": 393.2}], "agreement": {"margin": 2.0, "all methods": {"on_each_member's_sign": {"agree": 4, "disagree": 0}, "on_each_pair's_order": {"agree": 6, "disagree": 0}}, "r²SCAN against r²SCAN+rVV10": {"on_each_member's_sign": {"agree": 4, "disagree": 0}, "on_each_pair's_order": {"agree": 6, "disagree": 0}, "mean_difference": 5.78, "mean_absolute_difference_as_percent_of_the_mean_size": 1.7, "mean_absolute_difference_in_changes_between_members_as_percent_of_their_mean_size": 4.1}, "PBEsol against r²SCAN+rVV10": {"on_each_member's_sign": {"agree": 4, "disagree": 0}, "on_each_pair's_order": {"agree": 6, "disagree": 0}, "mean_difference": -30.6, "mean_absolute_difference_as_percent_of_the_mean_size": 8.9, "mean_absolute_difference_in_changes_between_members_as_percent_of_their_mean_size": 4.7}, "LDA against r²SCAN+rVV10": {"on_each_member's_sign": {"agree": 4, "disagree": 0}, "on_each_pair's_order": {"agree": 6, "disagree": 0}, "mean_difference": -23.4, "mean_absolute_difference_as_percent_of_the_mean_size": 6.8, "mean_absolute_difference_in_changes_between_members_as_percent_of_their_mean_size": 13.7}, "HSE06 against r²SCAN+rVV10": {"on_each_member's_sign": {"agree": 4, "disagree": 0}, "on_each_pair's_order": {"agree": 6, "disagree": 0}, "mean_difference": -1.7, "mean_absolute_difference_as_percent_of_the_mean_size": 0.5, "mean_absolute_difference_in_changes_between_members_as_percent_of_their_mean_size": 1.2}}}, {"quantity": "the barrier on the lowest free path found, in meV per formula unit", "methods_and_checks": ["DFT, from structures that the learned potential PET-MAD proposed. Each semilocal functional has its own relaxations, and any other method is a single point on those of r²SCAN+rVV10. A film is a bulk cell, strained from its own composition's stress-free wurtzite phase. A barrier is its top over the starting state, so it leaves out the larger climb from any lower structure on the way. On a free path the rows of atoms needn't reverse in step, so its barrier depends on the cell's size. The main method is r²SCAN+rVV10. The other methods have only the saddle that is highest in the main one. Barriers have no measured values. The nearest checks against measurements follow, for r²SCAN+rVV10. The steepest slope of a uniform reversal's energy against its polarisation, in stress-free cells, against alloy films' coercive fields: 4.0 times as large on 9 values (mark 50%). This missed our marks. In clamped AlScN it's 6 times. Films switch by nuclei and moving walls. That slope's relative changes, against those of coercive fields: the changes are 39% off; 12 of 14 go the right way. This met our marks."], "members": [{"member": "n = 0 (Al48N48)", "r²SCAN+rVV10": 86.8, "r²SCAN": 83.9, "PBEsol": 84.0, "LDA": 87.0, "HSE06": 84.4}, {"member": "n = 4 (Al44In4N48)", "r²SCAN+rVV10": 85.6, "r²SCAN": 82.6, "PBEsol": 82.9, "LDA": 86.2, "HSE06": 82.9}, {"member": "n = 8 (Al40In8N48)", "r²SCAN+rVV10": 84.6, "r²SCAN": 81.5, "PBEsol": 81.7, "LDA": 85.3, "HSE06": 81.9}, {"member": "n = 16 (Al32In16N48)", "r²SCAN+rVV10": 87.0, "r²SCAN": 83.3, "PBEsol": 83.5, "LDA": 87.9, "HSE06": 83.3}], "agreement": {"margin": 2.0, "all methods": {"on_each_member's_sign": {"agree": 4, "disagree": 0}, "on_each_pair's_order": {"agree": 0, "disagree": 0, "too_close_to_tell": 6}}, "r²SCAN against r²SCAN+rVV10": {"on_each_member's_sign": {"agree": 4, "disagree": 0}, "on_each_pair's_order": {"agree": 1, "disagree": 0, "too_close_to_tell": 5}, "mean_difference": -3.17, "mean_absolute_difference_as_percent_of_the_mean_size": 3.7, "mean_absolute_difference_in_changes_between_members_as_percent_of_their_mean_size": null}, "PBEsol against r²SCAN+rVV10": {"on_each_member's_sign": {"agree": 4, "disagree": 0}, "on_each_pair's_order": {"agree": 1, "disagree": 0, "too_close_to_tell": 5}, "mean_difference": -2.97, "mean_absolute_difference_as_percent_of_the_mean_size": 3.5, "mean_absolute_difference_in_changes_between_members_as_percent_of_their_mean_size": null}, "LDA against r²SCAN+rVV10": {"on_each_member's_sign": {"agree": 4, "disagree": 0}, "on_each_pair's_order": {"agree": 1, "disagree": 0, "too_close_to_tell": 5}, "mean_difference": 0.6, "mean_absolute_difference_as_percent_of_the_mean_size": 0.7, "mean_absolute_difference_in_changes_between_members_as_percent_of_their_mean_size": null}, "HSE06 against r²SCAN+rVV10": {"on_each_member's_sign": {"agree": 4, "disagree": 0}, "on_each_pair's_order": {"agree": 1, "disagree": 0, "too_close_to_tell": 5}, "mean_difference": -2.87, "mean_absolute_difference_as_percent_of_the_mean_size": 3.3, "mean_absolute_difference_in_changes_between_members_as_percent_of_their_mean_size": null}}}, {"quantity": "the polarisation that reverses by the layered hexagonal structure, in μC/cm²", "methods_and_checks": ["DFT, from structures that the learned potential PET-MAD proposed. Each semilocal functional has its own relaxations, and any other method is a single point on those of r²SCAN+rVV10. A film is a bulk cell, strained from its own composition's stress-free wurtzite phase. The nearest checks against measurements follow, for r²SCAN+rVV10. The polarisation, against the remanent one of AlScN, AlBN, AlYN, AlGdN, GaScN and ZnMgO films: 7% off on 15 values (mark 10%); the changes are 37% off; 6 of 6 go the right way. This met our marks."], "members": [{"member": "n = 0 (Al48N48)", "r²SCAN+rVV10": 125.6, "r²SCAN": 125.4, "PBEsol": 124.0, "LDA": 126.0}, {"member": "n = 4 (Al44In4N48)", "r²SCAN+rVV10": 123.3, "r²SCAN": 123.3, "PBEsol": 122.2, "LDA": 124.2}, {"member": "n = 8 (Al40In8N48)", "r²SCAN+rVV10": 121.4, "r²SCAN": 121.3, "PBEsol": 120.6, "LDA": 122.6}, {"member": "n = 16 (Al32In16N48)", "r²SCAN+rVV10": 116.8, "r²SCAN": 116.7, "PBEsol": 116.6, "LDA": 118.6}], "agreement": {"margin": 0.3, "all methods": {"on_each_member's_sign": {"agree": 4, "disagree": 0}, "on_each_pair's_order": {"agree": 6, "disagree": 0}}, "r²SCAN against r²SCAN+rVV10": {"on_each_member's_sign": {"agree": 4, "disagree": 0}, "on_each_pair's_order": {"agree": 6, "disagree": 0}, "mean_difference": -0.1, "mean_absolute_difference_as_percent_of_the_mean_size": 0.1, "mean_absolute_difference_in_changes_between_members_as_percent_of_their_mean_size": 2.1}, "PBEsol against r²SCAN+rVV10": {"on_each_member's_sign": {"agree": 4, "disagree": 0}, "on_each_pair's_order": {"agree": 6, "disagree": 0}, "mean_difference": -0.925, "mean_absolute_difference_as_percent_of_the_mean_size": 0.8, "mean_absolute_difference_in_changes_between_members_as_percent_of_their_mean_size": 15.9}, "LDA against r²SCAN+rVV10": {"on_each_member's_sign": {"agree": 4, "disagree": 0}, "on_each_pair's_order": {"agree": 6, "disagree": 0}, "mean_difference": 1.07, "mean_absolute_difference_as_percent_of_the_mean_size": 0.9, "mean_absolute_difference_in_changes_between_members_as_percent_of_their_mean_size": 15.9}}}]}